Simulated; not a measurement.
{"formula": "OsO2", "space_group": "P4_2/mnm", "property": "an error bar on a formation energy", "method": {"name": "BEEF-vdW's ensemble, starting from the crystal as relaxed in r²SCAN", "program": "VASP 6.6.1", "settings": {"compare": "elements"}, "run_in": "BEEF-vdW", "as_run": ["Energies in BEEF-vdW, by VASP. Each spread is one standard deviation over its ensemble of functionals, with the structures and densities held.", "The crystal was relaxed again in BEEF-vdW, without spin, as its ground state had no moments, and its volume grew by 3.9%."], "by_quantity": ["formation energy: BEEF-vdW, with its ensemble's spread"], "in_general": "The crystal, its elements and competing phases are relaxed in BEEF-vdW, a trained functional with an ensemble of variants (Wellendorff et al., 2012). Of our 124 nonmagnetic compounds, 65% had a measured enthalpy within one spread. BEEF-vdW's formation enthalpies were 0.18 eV per atom too shallow for insulators, 0.12 for carbides, nitrides and borides, and about right for intermetallics. The spread misses errors that all variants share, as in NiO. VASP gives the energies, their parts, forces and stresses, and ASE makes the ensemble's members from the parts. Our own scripts step the structures to their minima, take differences between phases, and work out the members' spread and shares."}, "notes": ["Energies in BEEF-vdW, by VASP. Each spread is one standard deviation over its ensemble of functionals, with the structures and densities held.", "It wasn't set against any competing phase."], "values": {"formation_energy_in_BEEF-vdW_in_eV_per_atom": -0.862, "spread_of_the_formation_energy_over_BEEF-vdW's_ensemble_in_eV_per_atom": 0.346}, "structure": {"cell": {"a": 4.466, "c": 3.193}, "sites": [["Os", "2a", 0, 0, 0], ["O", "4f", 0.3081, 0.3081, 0]], "relaxed_in": "r²SCAN", "starting_structure": "a measured one from the Crystallography Open Database"}, "notes_on_the_results": {"notes": ["The crystal was relaxed again in BEEF-vdW, without spin, as its ground state had no moments, and its volume grew by 3.9%.", "Formation energy: −0.862 eV per atom, with a spread of 0.346, from hcp Os (space group P6_3/mmc) and O₂ molecules."], "on_the_method": {"uncertainty_of_the_calculation": {"formation energy": "0.35 eV per atom"}}}, "run_times": {"this_calculation": ["VASP, BEEF-vdW single point, 2 runs (6 atoms): 21 s (72 k-points, light settings) and 58 s (648 k-points) on 16 vCPUs (AMD EPYC).", "The learned potential PET-OMat, finite-difference Hessian to precondition DFT's relaxation, 2 runs (6 atoms): 9 to 10 s each on 4 vCPUs (AMD EPYC).", "VASP, BEEF-vdW relaxation, 2 runs (6 atoms): 1.7 min (300 k-points, 4 steps) and 2.4 min (648 k-points, 3 steps) on 16 vCPUs (Intel Xeon).", "VASP, BEEF-vdW single point with its error ensemble, 3 runs: from 30 s (2 atoms, 4,332 k-points) to 4.4 min (2 atoms, 1 k-point, spin-polarised) on 16 vCPUs, summing to 6.0 min.", "Together these used 3.1 vCPU-hours."]}}